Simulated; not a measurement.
{"formula": "LaYbOs2Si2", "space_group": "P4mm", "property": "relaxed structure and formation energy", "method": {"name": "r²SCAN", "program": "dft", "known_error": "On alloys and other crystals with few anions or none in our tests, it missed measured formation enthalpies by 0.05 eV per atom and volumes by 1.5% on average. Its competing phases and elements may have used any of our builds. Put on one zero, their energies agreed within 0.13 meV per atom in nine of ten, but about one magnetic run in fifty ended in another state."}, "notes": ["A learned potential took the relaxation's first steps, and DFT finished it. No distortion of lower symmetry was looked for, except any that an order of spins or orbitals brings, so the crystal may be unstable against one.", "The values with spin–orbit coupling rest on a further run, with no atom moved. All the others leave it out.", "The hull is built from a list of measured and predicted phases of these elements, in the same method. Most of those were relaxed by a learned potential and then loosely by DFT, which in a few left the potential's cell as it was.", "In our tests the cohesive energies of 22 transition metals missed by 0.4 eV per atom on average, and a compound carries its elements' errors in proportion.", "The states at the Fermi level are averaged over about 0.1 eV.", "A label such as Si1 counts that element's sites, in the structure's order.", "The formation energy is relative to double hcp La, fcc Yb, hcp Os and diamond Si.", "Our list of phases has no other structure of this formula, so none was compared.", "r²SCAN binds trivalent Yb too weakly, by about 0.6 eV for each Yb atom beyond its usual error, and divalent YbCl₂ by 0.4, in our tests against measurement. It also puts Yb's filled 4f levels too high, which narrows the gap of a compound of divalent Yb or closes it."], "caution": "Some of these results are doubtful; see the notes after them.", "structure": {"cell": {"a": 4.251, "c": 6.802}, "sites": [["La", "1a", 0, 0, 0], ["Yb", "1b", 0.5, 0.5, 0.3585], ["Os", "2c", 0.5, 0, 0.665], ["Si", "1a", 0, 0, 0.4955], ["Si", "1b", 0.5, 0.5, 0.84]], "relaxed_in": "r²SCAN", "before_relaxation": {"source": "a calculated one from the Open Quantum Materials Database", "space_group": "P4mm", "cell": {"a": 4.278, "c": 6.776}, "sites": [["La", "1a", 0, 0, 0], ["Yb", "1b", 0.5, 0.5, 0.358], ["Os", "2c", 0.5, 0, 0.6675], ["Si", "1a", 0, 0, 0.4968], ["Si", "1b", 0.5, 0.5, 0.842]]}}, "values": {"formation_energy_eV_per_atom": -0.664, "energy_above_hull_meV_per_atom": 4, "cohesive_energy_eV_per_atom": 5.92, "band_gap_eV": 0.0, "states_at_fermi_level_per_eV_per_atom": 0.74, "unenhanced_sommerfeld_coefficient_mJ_per_K2_per_mol_of_atoms": 1.75, "density_g_per_cm3": 10.11, "volume_Å3_per_atom": 20.48, "magnetic_order": "none", "formation_energy_with_spin_orbit_eV_per_atom": -0.655, "band_gap_with_spin_orbit_eV": 0.0, "states_at_fermi_level_with_spin_orbit_per_eV_per_atom": 1.15, "dimensions_of_bonding": 3, "is_polar": true, "nearest_neighbours_Å": {"Os–Si": 2.42, "Yb–Os": 2.98, "La–Os": 3.12}, "neighbours": {"La": "4 Os at 3.12 Å, 6 Si (4 at 3.20, 1 at 3.37 and 1 at 3.43 Å) and 4 Yb at 3.87 Å", "Yb": "4 Os at 2.98 Å, 6 Si (4 at 3.15, 1 at 3.28 and 1 at 3.53 Å) and 4 La at 3.87 Å", "Os": "4 Si (2 at 2.42 and 2 at 2.44 Å), 2 Yb at 2.98 Å, 4 Os at 3.01 Å and 2 La at 3.12 Å", "Si1": "4 Os at 2.42 Å, 4 Yb at 3.15 Å and 2 La at 3.37 and 3.43 Å", "Si2": "4 Os at 2.44 Å, 4 La at 3.20 Å and 2 Yb at 3.28 and 3.53 Å"}, "shortest_distances_of_other_pairs_Å": {"Si–Si": 3.81}, "lowest_mixture_of_other_formulas": [{"formula": "LaOsSi", "space_group": "P4/nmm", "share_of_atoms": 0.429, "formation_energy_eV_per_atom": -0.706, "structure_is_by_analogy": true}, {"formula": "Yb3Os2Si3", "space_group": "Cmcm", "share_of_atoms": 0.381, "formation_energy_eV_per_atom": -0.681, "structure_is_by_analogy": true}, {"formula": "LaOs2Si2", "space_group": "I4/mmm", "share_of_atoms": 0.119, "formation_energy_eV_per_atom": -0.759, "structure_is_from": "the Materials Project"}, {"formula": "YbOs2", "space_group": "P6_3/mmc", "share_of_atoms": 0.071, "formation_energy_eV_per_atom": -0.218, "structure_is_from": "the Materials Project"}], "energy_above_that_mixture_meV_per_atom": 4}, "notes_on_the_results": {"notes": ["No lower state came from starting with parallel or opposed spins. The first, coarse run had moments, which died in the relaxation.", "Spin–orbit coupling's change in the states at the Fermi level is so large that it may come from a sharp peak in the density of states, and is then unreliable."]}, "run_times": {"relaxation_and_ground_state": ["The learned potential PET-MAD, first guess at the structure, which DFT may not use (6 atoms): 10 s on 4 vCPUs (AMD EPYC).", "r²SCAN single point, 10 runs: from 4 s (6 atoms, 256 k-points, light settings) to 25 s (12 atoms, 128 k-points, spin-polarised, light settings) on 4 vCPUs (AMD EPYC), summing to 2.0 min.", "r²SCAN relaxation, 2 runs (6 atoms, 294 k-points, spin-polarised, 6 steps): 18 to 35 s each on 16 vCPUs (Intel Xeon).", "r²SCAN single point with band energies (6 atoms, 384 k-points, bands at 186 k-points): 11 s on 4 vCPUs (AMD EPYC).", "r²SCAN single point with density of states (6 atoms, 245 k-points, 1,960-point k-mesh for the density of states): 9 s on 4 vCPUs (AMD EPYC).", "r²SCAN+SOC single point with density of states (6 atoms, 245 k-points, 1,960-point k-mesh for the density of states): 34 s on 16 vCPUs (Intel Xeon).", "Together these used 33 vCPU-minutes."]}}